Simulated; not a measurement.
{"formula": "Ba4In2O7", "space_group": "Cmcm", "property": "large polarons", "method": {"name": "r²SCAN+rVV10, by Fröhlich's model and Feynman's solution of it, from the band masses, the Born charges and the vibrations at Γ, with the response to a field in r²SCAN", "program": "dft", "known_error": "In our tests on six simple semiconductors and halides, the electrons' coupling lay within 20% of the value that follows from measurements in five (listed by Devreese, arXiv:cond-mat/0004497) and was half of it in CuCl (whose measured phonon we took from memory), and holes, edges of d or f bands and compounds of Pb, Bi or Po weren't tested."}, "notes": ["The remaining notes are on the crystal's structure and ground state.", "The gap of an oxide of Zn, Cd, In or tetravalent Sn in r²SCAN+rVV10 is often half the real one."], "caution": "Some of these results are doubtful; see the notes after them.", "structure": {"cell": {"a": 5.9, "b": 27.827, "c": 5.913}, "sites": [["Ba", "4c", 0, 0.0483, 0.25], ["Ba", "4c", 0, 0.1857, 0.25], ["Ba", "4c", 0, 0.3135, 0.25], ["Ba", "4c", 0, 0.4473, 0.25], ["In", "4c", 0, 0.611, 0.25], ["In", "4c", 0, 0.8754, 0.25], ["O", "4c", 0, 0.5369, 0.25], ["O", "4c", 0, 0.7941, 0.25], ["O", "4c", 0, 0.9545, 0.25], ["O", "16h", 0.2429, 0.3714, 0.5068]], "relaxed_in": "r²SCAN+rVV10", "starting_structure": "a calculated one from the Alexandria database"}, "values": {"electron_frohlich_coupling": null, "electron_polaron_binding_meV": null, "electron_polaron_mass_m_e": null, "hole_frohlich_coupling": null, "hole_polaron_binding_meV": null, "hole_polaron_mass_m_e": null, "mean_longitudinal_polar_phonon_meV": null}, "ground_state": {"method": "r²SCAN+rVV10", "program": "dft", "energy_above_hull_meV_per_atom": 89, "magnetic_order": "none"}, "notes_on_the_results": {"notes": ["A vibration at Γ is imaginary, at 51i cm⁻¹, so the crystal would distort. That vibration's kinetic energy is 53% O and 44% Ba. The model can't be solved with that vibration. ε∞, which doesn't depend on the vibrations, is 4.09.", "The remaining notes are on the crystal's structure and ground state.", "Learned potentials relaxed some other structures of this formula and put them higher, and DFT didn't calculate them, so one may still be lower."]}, "run_times": {"this_property": ["r²SCAN+rVV10 finite-difference Γ-point phonons with their ground state (26 atoms, 30 k-points): 2.5 min on 16 vCPUs (AMD EPYC).", "r²SCAN DFPT permittivity and Born charges with their ground state (26 atoms, 30 k-points, further k-points of its own for the field's response): 4 s on one H100 GPU.", "r²SCAN+rVV10 single point with band energies, 4 runs (26 atoms, 20 k-points): from 12 s (bands at 17 k-points) to 29 s (bands at 105 k-points) on 16 vCPUs (AMD EPYC), summing to 74 s.", "r²SCAN+rVV10 single point with band energies (26 atoms, 20 k-points, bands at 6 k-points): 22 s on 4 vCPUs (AMD EPYC).", "Together these used 61 vCPU-minutes and 4 s of an H100."]}}